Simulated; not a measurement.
{"material": "amorphous SiO₂/largely crystalline HfO₂ with an oxide layer of 75% Ta and 25% Nb", "family": "dipole layers between amorphous silica and largely crystalline hafnia", "design": {"dopant": "Ta", "codopant": "Nb", "share": 25}, "added_cations_1e14_per_cm2": {"Nb": 1.81, "Ta": 5.44}, "method": "Learned potentials made this structure. NEP89 quenched the two films, and PET-MAD relaxed them, and then, with every mass set to 25 u, melted the middle of the stack at 5000 K, held it at 3200 K for 4.5 ps, cooled it to 1400 K in 9 ps and then to 100 K, and relaxed it. r²SCAN at 500 eV (PAW, Γ point, dipole correction) then relaxed it for up to 12 steps, towards 0.12 eV/Å. Atoms tagged 0 stayed where the potentials put them, and those tagged 2 moved as one body. The undoped stacks' and crystalline oxides' values were calculated beforehand in the DFT code, with the same PAW files. A threshold shift is the vacuum step of a blank, which is the same stack with a layer of HfO₂, less this stack's.", "check_against_measurements": "This method missed its check: for six elements, differences between mean shifts were 0.32 V off, where 0.25 was allowed and predicting no change gives 0.44. That supports a large change's direction, and not its size. The other quantities are unchecked. No measured shift was compared for Nb.", "limits": "There is no silicon channel, gate metal or fixed charge, and the layer was put at the interface by hand. The potentials have no explicit long-range electrostatics. PET-MAD's energies favour large dipoles more than r²SCAN's do, so it probably exaggerates differences between layers. The slab's free faces can set its gap. The melt's height is fixed by an assumed volume for each oxide, which the added thickness mostly repeats.", "note": "This is one small glass. Its step scatters from glass to glass by 0.6 to 1.2 V, depending on the layer, so only the mean of many is a prediction. A state's shares are as the DFT code divides it among the atoms, and another division would give other shares.", "zero_of_the_shifts": "The blank only adds HfO₂ to HfO₂, which should shift nothing, yet its vacuum step lies 0.26 ± 0.05 V from that of the stack with no layer, for an unknown cause. So the zero of these shifts is unsure by about that much, and those from the blank were mostly more negative than the measured ones. This layer's mean shift is negative from the blank and positive from the stack with no layer, so the calculation doesn't show which way it moves a threshold.", "threshold_shift_of_all_cells_V": {"mean": -0.196, "standard_error": 0.076, "cells": 127, "mean_from_the_stack_with_no_layer": 0.067}, "r2SCAN": {"vacuum_step_hafnia_less_silica_eV": -0.845, "slab_gap_eV": 3.825, "highest_filled_state_shares": {"O": 0.95, "Si": 0.0, "Hf": 0.04, "Ta": 0.0, "Nb": 0.0}, "lowest_empty_state_shares": {"O": 0.31, "Si": 0.01, "Hf": 0.04, "Ta": 0.12, "Nb": 0.52}, "threshold_shift_V": -0.537, "largest_force_left_eV_per_angstrom": 0.066, "dopants": {"Nb": {"effective_coordination_number": 4.65, "oxygen_bond_angstrom": 1.909, "share_of_its_oxygens_on_Si": 0.33, "share_of_its_oxygens_on_Hf": 0.33}, "Ta": {"effective_coordination_number": 4.76, "oxygen_bond_angstrom": 1.917, "share_of_its_oxygens_on_Si": 0.48, "share_of_its_oxygens_on_Hf": 0.33}}, "Si_O_Si_bridges": 40, "oxygens_on_one_Si": 16, "O_O_bonds": 0}, "structure_from_the_learned_potentials": {"cell_angstrom": [10.5, 10.5, 30.0], "elements": "O O O O O O O O Si O Si O O O Si O Si O O Si O Si O O Si Si Si O O O Si O O O Si O Si O O O Si O O O O O O O O Si Si Si Si O Si O O O O Si O O Si O Si O Si O O O Si Si Hf O O Hf Hf O O O O Hf O O O O O Hf O Hf O O O O Hf O O Hf O Hf O Hf O O O O O O Hf O O O O Hf Hf Hf O Hf O O Hf O O O Hf O Hf O O O Hf Hf O O Hf O Hf O O O Hf O Hf O O O O O O Ta O O O Ta Ta Nb O Ta O O O O O O O Ta Nb O O O Ta O", "tags": "0010101011011011001010000001111001010101011010001010001011110011101010112121222212122121111211212112121222112222121121221121221221221121111212111111111111111111111111111111", "positions_angstrom": [[5.346, 7.885, 5.68], [6.791, 5.822, 6.081], [3.566, 1.762, 14.712], [0.037, 2.566, 6.896], [6.639, 7.753, 9.804], [3.437, 4.273, 8.315], [7.857, 4.755, 15.608], [1.665, 0.792, 5.928], [3.896, 0.782, 13.473], [6.184, 0.852, 10.417], [1.586, 2.216, 6.69], [7.36, 5.034, 10.185], [0.275, 10.108, 10.424], [2.336, 8.826, 7.426], [7.627, 0.63, 9.727], [1.927, 3.676, 10.169], [7.77, 0.373, 6.529], [4.191, 5.452, 6.056], [5.991, 3.2, 11.469], [1.474, 7.513, 7.903], [9.756, 0.347, 12.702], [8.383, 5.905, 6.35], [7.542, 0.557, 8.124], [5.347, 9.317, 7.876], [9.937, 8.491, 6.14], [5.214, 8.133, 8.991], [2.143, 9.734, 6.065], [0.684, 4.855, 12.249], [5.355, 0.071, 13.706], [4.269, 8.286, 10.296], [10.058, 0.902, 11.236], [5.153, 6.782, 8.076], [8.458, 3.424, 8.216], [1.779, 4.052, 14.503], [2.932, 2.97, 9.13], [4.088, 1.531, 12.065], [5.375, 6.476, 6.479], [6.284, 1.455, 15.76], [8.534, 5.994, 7.975], [2.698, 10.241, 13.281], [9.028, 3.075, 6.718], [6.076, 9.323, 15.832], [9.906, 4.568, 9.973], [8.937, 9.77, 6.23], [1.206, 8.304, 12.08], [9.098, 7.178, 5.604], [3.725, 9.862, 5.624], [1.899, 6.135, 7.123], [8.816, 1.532, 10.328], [8.52, 4.809, 9.086], [7.892, 8.251, 10.774], [2.922, 4.879, 6.884], [5.168, 9.394, 6.248], [10.449, 7.977, 7.595], [6.45, 0.111, 14.901], [0.84, 8.941, 5.361], [8.099, 9.723, 10.289], [0.331, 2.32, 11.438], [3.109, 3.214, 16.726], [0.981, 5.286, 13.795], [6.382, 10.398, 5.815], [2.355, 1.893, 8.076], [0.439, 8.47, 10.661], [4.257, 2.308, 9.677], [6.769, 4.879, 14.439], [8.192, 1.866, 6.021], [5.138, 1.954, 10.946], [2.261, 3.598, 6.092], [1.363, 7.63, 9.552], [8.988, 4.465, 5.866], [0.52, 3.862, 10.96], [6.556, 4.674, 11.538], [3.878, 2.301, 24.214], [9.202, 0.538, 20.396], [2.589, 4.054, 24.584], [5.338, 7.477, 19.409], [1.212, 4.053, 23.114], [0.09, 9.303, 22.817], [7.87, 5.796, 22.623], [7.865, 9.298, 22.623], [4.177, 2.704, 19.625], [3.875, 9.301, 24.214], [2.904, 9.009, 15.72], [5.343, 5.802, 22.816], [5.029, 7.551, 24.635], [6.711, 4.029, 20.94], [2.616, 9.301, 22.631], [8.082, 5.741, 20.461], [5.516, 3.842, 14.565], [0.129, 3.956, 19.142], [4.328, 0.834, 17.392], [7.834, 7.55, 24.575], [6.717, 0.539, 20.981], [1.226, 2.2, 19.064], [1.212, 7.554, 23.116], [6.659, 5.88, 19.085], [2.584, 0.551, 24.585], [2.67, 9.327, 20.491], [1.342, 7.692, 20.842], [3.88, 5.801, 24.212], [5.611, 3.866, 17.218], [6.464, 4.053, 23.109], [3.91, 9.185, 18.73], [10.275, 7.554, 24.639], [5.031, 4.052, 24.636], [2.586, 7.554, 24.587], [8.041, 7.179, 16.565], [4.161, 5.524, 19.485], [9.123, 9.301, 24.206], [2.62, 5.805, 22.63], [0.093, 2.304, 22.818], [5.339, 9.303, 22.819], [3.866, 7.65, 20.781], [9.125, 2.302, 24.207], [5.374, 0.589, 19.276], [10.26, 0.632, 18.434], [5.026, 0.552, 24.638], [2.555, 2.119, 20.553], [7.833, 0.554, 24.572], [10.273, 0.552, 24.636], [5.564, 4.061, 19.178], [9.159, 5.328, 18.418], [7.836, 4.055, 24.584], [6.712, 7.543, 20.994], [6.456, 0.553, 23.106], [7.867, 2.31, 22.623], [8.057, 9.3, 20.4], [0.096, 5.804, 22.823], [10.278, 4.051, 24.638], [1.439, 0.435, 21.031], [1.21, 0.553, 23.114], [9.125, 5.8, 24.209], [10.17, 5.562, 14.706], [5.135, 7.126, 17.36], [6.459, 7.553, 23.106], [3.928, 0.442, 20.643], [2.56, 5.951, 20.534], [6.631, 2.166, 19.025], [1.172, 5.816, 19.102], [2.618, 2.299, 22.632], [0.132, 7.692, 18.913], [5.34, 2.303, 22.818], [8.091, 2.236, 20.432], [1.665, 4.037, 20.922], [4.027, 7.973, 13.144], [1.893, 6.611, 13.981], [1.583, 0.89, 16.908], [7.035, 8.111, 12.193], [0.064, 7.094, 16.997], [2.89, 10.055, 17.227], [6.465, 9.301, 19.095], [5.305, 5.755, 11.637], [9.534, 0.383, 16.57], [6.318, 7.5, 16.059], [5.208, 7.597, 11.857], [9.828, 0.206, 14.697], [9.271, 2.399, 18.7], [9.415, 5.689, 16.49], [9.427, 7.707, 10.766], [9.3, 4.049, 20.684], [0.429, 9.162, 14.616], [7.385, 4.82, 12.919], [6.094, 6.405, 14.536], [0.36, 1.78, 14.724], [1.439, 9.42, 18.646], [2.033, 8.512, 13.796], [1.475, 2.856, 15.911], [0.269, 3.965, 16.886], [7.94, 10.423, 14.398], [9.338, 9.267, 18.733], [4.87, 2.72, 15.98], [9.196, 7.42, 20.368]]}, "structure_after_r2SCAN": {"cell_angstrom": [10.5, 10.5, 30.0], "elements": "O O O O O O O O Si O Si O O O Si O Si O O Si O Si O O Si Si Si O O O Si O O O Si O Si O O O Si O O O O O O O O Si Si Si Si O Si O O O O Si O O Si O Si O Si O O O Si Si Hf O O Hf Hf O O O O Hf O O O O O Hf O Hf O O O O Hf O O Hf O Hf O Hf O O O O O O Hf O O O O Hf Hf Hf O Hf O O Hf O O O Hf O Hf O O O Hf Hf O O Hf O Hf O O O Hf O Hf O O O O O O Ta O O O Ta Ta Nb O Ta O O O O O O O Ta Nb O O O Ta O", "tags": "0010101011011011001010000001111001010101011010001010001011110011101010112121222212122121111211212112121222112222121121221121221221221121111212111111111111111111111111111111", "positions_angstrom": [[5.346, 7.885, 5.68], [6.791, 5.822, 6.081], [3.548, 1.383, 14.611], [0.037, 2.566, 6.896], [6.613, 7.705, 9.808], [3.437, 4.273, 8.315], [7.855, 4.283, 15.506], [1.665, 0.792, 5.928], [3.899, 0.485, 13.319], [6.119, 0.677, 10.354], [1.586, 2.216, 6.69], [7.36, 5.003, 10.174], [0.264, 9.982, 10.379], [2.336, 8.826, 7.426], [7.597, 0.524, 9.726], [1.932, 3.658, 10.168], [7.77, 0.373, 6.529], [4.191, 5.452, 6.056], [6.033, 3.04, 11.335], [1.474, 7.513, 7.903], [9.747, 0.197, 12.638], [8.383, 5.905, 6.35], [7.542, 0.557, 8.124], [5.347, 9.317, 7.876], [9.937, 8.491, 6.14], [5.214, 8.133, 8.991], [2.143, 9.734, 6.065], [0.647, 4.669, 12.244], [5.367, -0.241, 13.489], [4.254, 8.223, 10.287], [10.049, 0.776, 11.186], [5.153, 6.782, 8.076], [8.458, 3.424, 8.216], [1.797, 3.762, 14.452], [2.932, 2.97, 9.13], [4.076, 1.378, 11.995], [5.375, 6.476, 6.479], [6.268, 0.981, 15.658], [8.534, 5.994, 7.975], [2.716, 9.939, 13.094], [9.028, 3.075, 6.718], [5.992, 8.859, 15.566], [9.905, 4.522, 9.959], [8.937, 9.77, 6.23], [1.159, 8.073, 12.032], [9.098, 7.178, 5.604], [3.725, 9.862, 5.624], [1.899, 6.135, 7.123], [8.769, 1.426, 10.342], [8.52, 4.809, 9.086], [7.888, 8.145, 10.78], [2.922, 4.879, 6.884], [5.168, 9.394, 6.248], [10.449, 7.977, 7.595], [6.427, -0.318, 14.728], [0.84, 8.941, 5.361], [8.083, 9.619, 10.287], [0.346, 2.185, 11.316], [3.102, 2.782, 16.648], [0.983, 5.009, 13.79], [6.382, 10.398, 5.815], [2.355, 1.893, 8.076], [0.415, 8.35, 10.631], [4.248, 2.266, 9.636], [6.734, 4.435, 14.372], [8.192, 1.866, 6.021], [5.117, 1.819, 10.878], [2.261, 3.598, 6.092], [1.368, 7.552, 9.532], [8.988, 4.465, 5.866], [0.5, 3.754, 10.919], [6.55, 4.525, 11.485], [3.814, 1.816, 24.074], [9.125, 0.083, 20.262], [2.525, 3.569, 24.444], [5.277, 7.0, 19.286], [1.149, 3.568, 22.975], [0.026, 8.818, 22.678], [7.806, 5.311, 22.484], [7.801, 8.813, 22.483], [4.112, 2.224, 19.484], [3.811, 8.816, 24.075], [2.902, 8.668, 15.574], [5.28, 5.317, 22.677], [4.965, 7.066, 24.496], [6.646, 3.553, 20.796], [2.553, 8.816, 22.492], [8.018, 5.275, 20.325], [5.546, 3.328, 14.43], [0.08, 3.501, 19.051], [4.3, 0.432, 17.262], [7.771, 7.065, 24.436], [6.646, 0.057, 20.841], [1.166, 1.74, 18.939], [1.148, 7.069, 22.976], [6.591, 5.405, 18.949], [2.52, 0.066, 24.446], [2.611, 8.872, 20.357], [1.281, 7.231, 20.705], [3.816, 5.316, 24.072], [5.601, 3.455, 17.078], [6.4, 3.567, 22.97], [3.879, 8.812, 18.628], [10.211, 7.069, 24.5], [4.967, 3.566, 24.497], [2.523, 7.069, 24.448], [7.941, 6.704, 16.51], [4.106, 5.04, 19.376], [9.059, 8.816, 24.067], [2.556, 5.32, 22.491], [0.029, 1.818, 22.678], [5.275, 8.818, 22.68], [3.794, 7.183, 20.629], [9.061, 1.817, 24.068], [5.309, 0.11, 19.173], [10.2, 0.192, 18.344], [4.962, 0.067, 24.499], [2.498, 1.649, 20.426], [7.769, 0.069, 24.432], [10.21, 0.067, 24.496], [5.498, 3.584, 19.041], [9.11, 4.903, 18.356], [7.772, 3.569, 24.445], [6.649, 7.066, 20.857], [6.392, 0.068, 22.967], [7.803, 1.825, 22.484], [7.995, 8.827, 20.266], [0.032, 5.319, 22.683], [10.214, 3.565, 24.498], [1.367, -0.039, 20.879], [1.146, 0.068, 22.974], [9.061, 5.315, 24.07], [10.147, 5.218, 14.667], [5.012, 6.726, 17.258], [6.395, 7.068, 22.966], [3.865, -0.012, 20.552], [2.502, 5.483, 20.399], [6.57, 1.692, 18.887], [1.125, 5.356, 18.972], [2.554, 1.814, 22.492], [0.072, 7.24, 18.818], [5.277, 1.818, 22.679], [8.02, 1.784, 20.298], [1.604, 3.565, 20.783], [4.034, 7.689, 13.105], [1.88, 6.345, 13.952], [1.561, 0.494, 16.773], [7.05, 7.903, 12.19], [-0.009, 6.686, 16.904], [2.845, 9.673, 17.112], [6.423, 8.821, 18.951], [5.294, 5.589, 11.572], [9.477, 0.006, 16.479], [6.232, 7.065, 15.976], [5.214, 7.435, 11.793], [9.793, -0.106, 14.616], [9.213, 1.963, 18.587], [9.35, 5.269, 16.423], [9.409, 7.589, 10.711], [9.241, 3.584, 20.584], [0.424, 8.896, 14.524], [7.377, 4.553, 12.867], [5.978, 5.908, 14.528], [0.309, 1.488, 14.668], [1.4, 8.976, 18.501], [2.041, 8.235, 13.719], [1.46, 2.515, 15.818], [0.239, 3.583, 16.81], [7.934, 9.994, 14.264], [9.298, 8.814, 18.622], [4.863, 2.256, 15.892], [9.129, 6.963, 20.261]]}, "run_times": ["melt and quench of 2 cells with the learned potential PET-MAD, 64 runs (172 atoms): 3,466 to 6,627 s each on 4 vCPUs (AMD EPYC, Intel Xeon).", "r²SCAN relaxation, 128 runs (172 atoms): 137 to 808 s each on 16 vCPUs (AMD EPYC, Intel Xeon).", "HSE06 single point, 4 runs (172 atoms): 474 to 618 s each on 16 vCPUs (AMD EPYC)."]}